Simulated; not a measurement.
{"material": "amorphous SiO₂/largely crystalline HfO₂ with an oxide layer of 75% Li and 25% Dy", "family": "dipole layers between amorphous silica and largely crystalline hafnia", "design": {"dopant": "Li", "codopant": "Dy", "share": 25}, "added_cations_1e14_per_cm2": {"Dy": 1.81, "Li": 5.44}, "method": "Learned potentials made this structure. NEP89 quenched the two films, and PET-MAD relaxed them, and then, with every mass set to 25 u, melted the middle of the stack at 5000 K, held it at 3200 K for 4.5 ps, cooled it to 1400 K in 9 ps and then to 100 K, and relaxed it. r²SCAN in our DFT code at 500 eV (PAW, Γ point, dipole correction) then relaxed it for up to 12 steps, towards 0.12 eV/Å. Atoms tagged 0 stayed where the potentials put them, and those tagged 2 moved as one body. The undoped stacks' and crystalline oxides' values were calculated beforehand in our DFT code, with the same PAW files. A threshold shift is the vacuum step of a blank, which is the same stack with a layer of HfO₂, less this stack's. The learned potential is poor for open 4f shells, so it melted Y in place of Dy, and only the DFT relaxation tells the two apart. There Dy is trivalent, with its 4f electrons held in the core, so their levels are left out of the gap.", "check_against_measurements": "This method missed its check: for six elements, differences between mean shifts were 0.32 V off, where 0.25 was allowed and predicting no change gives 0.44. That supports a large change's direction, and not its size. The other quantities are unchecked. Measured with Dy alone, in other stacks: about −0.25 V from a 1 nm cap, of which an unknown share reached the interface (Van Elshocht et al., Journal of Vacuum Science and Technology B 27, 209, 2009). No measured shift was compared for Li.", "limits": "There is no silicon channel, gate metal or fixed charge, and the layer was put at the interface by hand. The potentials have no explicit long-range electrostatics. PET-MAD's energies favour large dipoles more than r²SCAN's do, so it probably exaggerates differences between layers. The slab's free faces can set its gap. The melt's height is fixed by an assumed volume for each oxide, which the added thickness mostly repeats.", "note": "This is one small glass. Its step scatters from glass to glass by 0.6 to 1.2 V, depending on the layer, so only the mean of many is a prediction. A state's shares are as our DFT code divides it among the atoms, and another division would give other shares.", "caution": "Some of these results are doubtful; see the notes after them.", "zero_of_the_shifts": "The blank only adds HfO₂ to HfO₂, which should shift nothing, yet its vacuum step lies 0.26 ± 0.05 V from that of the stack with no layer, for an unknown cause. So the zero of these shifts is unsure by about that much, and those from the blank were mostly more negative than the measured ones.", "threshold_shift_of_all_cells_V": {"mean": -0.707, "standard_error": 0.075, "cells": 128, "mean_from_the_stack_with_no_layer": -0.443}, "r2SCAN": {"vacuum_step_hafnia_less_silica_eV": -1.462, "slab_gap_eV": 3.436, "highest_filled_state_shares": {"O": 0.93, "Si": 0.04, "Hf": 0.0, "Dy": 0.0, "Li": 0.02}, "lowest_empty_state_shares": {"O": 0.42, "Si": 0.0, "Hf": 0.57, "Dy": 0.0, "Li": 0.01}, "threshold_shift_V": -0.24, "largest_force_left_eV_per_angstrom": 0.119, "dopants": {"Dy": {"effective_coordination_number": 5.35, "oxygen_bond_angstrom": 2.241, "share_of_its_oxygens_on_Si": 0.58, "share_of_its_oxygens_on_Hf": 0.58}, "Li": {"effective_coordination_number": 2.9, "oxygen_bond_angstrom": 1.947, "share_of_its_oxygens_on_Si": 0.53, "share_of_its_oxygens_on_Hf": 0.59}}, "Si_O_Si_bridges": 42, "oxygens_on_one_Si": 12, "O_O_bonds": 0}, "structure_from_the_learned_potentials": {"cell_angstrom": [10.5, 10.5, 28.0], "elements": "O O O O O Si Si Si Si O Si Si O O O O O O O O Si Si O O Si Si O O O O Si O O Si Si O O Si O O Si Si Si Si O Si O O O O O O Si Si O O O Si O O O O O Si O O O O O Si O O Hf O Hf Hf Hf Hf O O O O O O O O O O O Hf O O O O O O O O O O O O O O Hf Hf Hf O O O O O Hf Hf Hf O O O O O Hf Hf Hf Hf Hf Hf O Hf O Hf Hf O O O O O Hf Hf O O Hf O O O O O Dy O Li O Dy Li Li O Li O Li Li", "tags": "01101001111001001110010101100011110000111111101110000111000000000011100122111121112121122122212112121221121221212121121212212222112211112122211211111111111111", "positions_angstrom": [[1.5, 6.109, 8.782], [1.339, 3.535, 14.782], [9.42, 7.39, 14.597], [9.453, 1.032, 5.455], [0.333, 6.906, 12.464], [4.208, 8.184, 6.46], [9.647, 2.476, 6.25], [9.515, 7.543, 11.68], [0.436, 7.461, 14.017], [4.5, 9.961, 11.332], [8.229, 4.348, 9.58], [3.072, 6.487, 8.648], [7.533, 4.379, 8.151], [9.388, 3.4, 13.898], [8.498, 3.562, 5.836], [2.8, 2.696, 7.774], [2.05, 1.722, 9.942], [0.761, 2.906, 12.24], [7.006, 8.644, 13.964], [9.347, 2.106, 7.813], [7.524, 4.675, 6.564], [0.29, 2.637, 13.889], [7.769, 8.031, 7.893], [2.95, 1.491, 12.381], [6.704, 9.218, 7.923], [10.443, 6.4, 8.975], [8.234, 6.866, 12.379], [3.265, 4.152, 5.689], [8.193, 6.123, 6.18], [9.105, 8.671, 5.653], [1.662, 1.76, 11.509], [6.756, 3.277, 12.336], [9.258, 0.325, 9.913], [7.486, 2.114, 11.415], [9.963, 10.041, 5.966], [0.976, 9.902, 5.447], [5.645, 8.907, 6.738], [2.952, 1.328, 8.638], [8.346, 2.873, 10.252], [0.699, 0.394, 11.652], [7.855, 7.307, 13.942], [3.768, 6.29, 11.905], [9.591, 0.136, 11.465], [5.957, 4.51, 11.349], [9.714, 4.993, 9.35], [2.338, 2.895, 6.217], [8.557, 1.15, 12.225], [3.472, 6.507, 10.272], [7.236, 5.161, 10.546], [3.351, 7.867, 7.813], [0.69, 3.065, 6.085], [9.98, 10.101, 7.588], [4.397, 5.188, 6.328], [5.325, 0.027, 10.111], [6.006, 9.246, 9.38], [5.324, 5.79, 12.148], [5.934, 4.643, 6.124], [2.359, 10.478, 6.062], [3.961, 5.355, 7.896], [3.424, 9.337, 5.64], [2.252, 0.192, 7.694], [2.692, 1.472, 5.467], [4.458, 0.77, 8.902], [8.807, 7.499, 6.786], [10.143, 7.243, 7.65], [4.354, 6.725, 5.713], [9.912, 7.382, 10.149], [0.312, 1.098, 14.406], [4.853, 3.675, 10.627], [9.003, 0.622, 8.37], [7.481, 0.161, 7.94], [3.512, 7.693, 12.65], [4.162, 5.164, 22.125], [5.312, 3.413, 22.549], [8.375, 8.969, 18.082], [5.54, 3.112, 17.251], [2.913, 4.892, 14.887], [0.164, 0.216, 16.311], [0.062, 3.423, 22.553], [1.467, 8.99, 16.717], [1.781, 6.882, 18.873], [4.161, 3.513, 18.668], [2.87, 3.421, 22.5], [1.983, 4.943, 16.804], [5.633, 5.164, 20.736], [6.974, 3.321, 18.912], [9.53, 4.845, 16.617], [5.632, 8.666, 20.733], [0.059, 10.422, 22.548], [2.936, 8.342, 15.274], [8.117, 10.42, 22.499], [8.159, 8.67, 20.542], [5.633, 1.668, 20.73], [4.65, 1.293, 17.474], [2.868, 10.418, 22.496], [1.442, 6.575, 14.921], [1.673, 3.431, 18.894], [2.912, 1.673, 20.541], [9.726, 0.082, 18.355], [2.91, 8.672, 20.536], [9.023, 9.57, 16.206], [5.309, 10.417, 22.546], [5.307, 6.915, 22.548], [6.697, 8.347, 17.119], [5.716, 6.771, 16.519], [1.498, 10.423, 21.023], [2.979, 1.741, 18.437], [8.161, 5.169, 20.544], [0.058, 6.919, 22.549], [4.491, 3.942, 15.706], [8.116, 6.923, 22.499], [9.659, 1.973, 16.611], [6.751, 3.417, 21.024], [8.383, 1.696, 18.294], [1.501, 3.423, 21.025], [4.041, 8.682, 17.014], [6.766, 5.07, 17.087], [8.162, 1.672, 20.542], [7.106, 10.499, 18.766], [8.119, 3.42, 22.5], [3.051, 5.191, 18.494], [4.16, 8.666, 22.122], [9.41, 8.67, 22.127], [8.372, 5.018, 18.377], [6.747, 6.916, 21.024], [9.414, 5.169, 22.128], [2.866, 6.922, 22.492], [4.165, 1.666, 22.124], [4.58, 6.337, 18.124], [0.504, 3.404, 17.157], [6.749, 10.418, 21.023], [0.382, 8.672, 20.737], [1.67, 1.678, 16.937], [7.217, 2.311, 16.52], [2.104, 10.448, 18.958], [8.766, 6.974, 18.419], [9.414, 1.672, 22.128], [2.623, 8.639, 18.364], [0.384, 1.675, 20.737], [2.911, 5.166, 20.539], [1.496, 6.92, 21.02], [2.874, 5.175, 12.781], [9.576, 3.39, 18.7], [0.382, 5.171, 20.735], [1.189, 8.89, 14.039], [4.079, 6.633, 15.273], [2.714, 9.765, 12.52], [3.854, 9.706, 14.322], [7.906, 9.965, 14.794], [9.381, 9.132, 11.985], [7.94, 4.075, 15.196], [5.332, 8.878, 13.098], [5.556, 10.025, 17.417], [7.098, 6.142, 14.784], [0.26, 6.342, 16.524], [6.378, 1.126, 10.751], [1.098, 4.875, 12.218], [4.498, 2.304, 11.755]]}, "structure_after_r2SCAN": {"cell_angstrom": [10.5, 10.5, 28.0], "elements": "O O O O O Si Si Si Si O Si Si O O O O O O O O Si Si O O Si Si O O O O Si O O Si Si O O Si O O Si Si Si Si O Si O O O O O O Si Si O O O Si O O O O O Si O O O O O Si O O Hf O Hf Hf Hf Hf O O O O O O O O O O O Hf O O O O O O O O O O O O O O Hf Hf Hf O O O O O Hf Hf Hf O O O O O Hf Hf Hf Hf Hf Hf O Hf O Hf Hf O O O O O Hf Hf O O Hf O O O O O Dy O Li O Dy Li Li O Li O Li Li", "tags": "01101001111001001110010101100011110000111111101110000111000000000011100122111121112121122122212112121221121221212121121212212222112211112122211211111111111111", "positions_angstrom": [[1.5, 6.109, 8.782], [1.435, 3.879, 14.741], [9.431, 7.672, 14.532], [9.453, 1.032, 5.455], [0.429, 7.124, 12.497], [4.208, 8.184, 6.46], [9.647, 2.476, 6.25], [9.617, 7.701, 11.664], [0.472, 7.753, 14.022], [4.673, 10.307, 11.432], [8.194, 4.45, 9.598], [3.072, 6.487, 8.648], [7.533, 4.379, 8.151], [9.51, 3.804, 13.817], [8.498, 3.562, 5.836], [2.8, 2.696, 7.774], [2.096, 1.72, 9.966], [0.856, 3.151, 12.184], [6.903, 8.589, 13.928], [9.347, 2.106, 7.813], [7.524, 4.675, 6.564], [0.388, 2.996, 13.835], [7.769, 8.031, 7.893], [2.938, 1.635, 12.452], [6.704, 9.218, 7.923], [10.468, 6.487, 9.004], [8.332, 6.959, 12.292], [3.265, 4.152, 5.689], [8.193, 6.123, 6.18], [9.105, 8.671, 5.653], [1.696, 1.915, 11.525], [6.728, 3.291, 12.282], [9.3, 0.389, 9.915], [7.548, 2.208, 11.36], [9.963, 10.041, 5.966], [0.976, 9.902, 5.447], [5.645, 8.907, 6.738], [2.952, 1.328, 8.638], [8.464, 3.016, 10.29], [0.701, 0.581, 11.708], [7.914, 7.372, 13.842], [3.833, 6.444, 11.864], [9.619, 0.273, 11.48], [5.872, 4.497, 11.358], [9.644, 5.166, 9.426], [2.338, 2.895, 6.217], [8.582, 1.276, 12.228], [3.508, 6.515, 10.236], [7.096, 5.186, 10.501], [3.351, 7.867, 7.813], [0.69, 3.065, 6.085], [9.98, 10.101, 7.588], [4.397, 5.188, 6.328], [5.423, 0.135, 10.08], [6.001, 9.271, 9.39], [5.318, 5.809, 12.167], [5.934, 4.643, 6.124], [2.359, 10.478, 6.062], [3.961, 5.355, 7.896], [3.424, 9.337, 5.64], [2.252, 0.192, 7.694], [2.692, 1.472, 5.467], [4.458, 0.77, 8.902], [8.807, 7.499, 6.786], [10.143, 7.243, 7.65], [4.354, 6.725, 5.713], [10.082, 7.557, 10.152], [0.338, 1.48, 14.408], [4.721, 3.658, 10.716], [9.003, 0.622, 8.37], [7.481, 0.161, 7.94], [3.711, 7.937, 12.412], [4.191, 5.603, 22.165], [5.341, 3.852, 22.59], [8.25, 9.396, 18.047], [5.526, 3.531, 17.292], [2.943, 5.262, 14.895], [0.038, 0.653, 16.26], [0.091, 3.862, 22.594], [1.294, 9.434, 16.724], [1.794, 7.276, 18.899], [4.162, 3.92, 18.711], [2.899, 3.859, 22.541], [2.025, 5.307, 16.84], [5.661, 5.603, 20.776], [6.975, 3.765, 18.958], [9.593, 5.287, 16.706], [5.66, 9.105, 20.774], [0.087, 10.86, 22.589], [2.911, 8.73, 15.392], [8.145, 10.859, 22.54], [8.187, 9.109, 20.582], [5.662, 2.106, 20.771], [4.575, 1.715, 17.498], [2.896, 10.856, 22.537], [1.47, 6.929, 14.996], [1.685, 3.876, 18.94], [2.94, 2.111, 20.582], [9.64, 0.506, 18.31], [2.938, 9.11, 20.577], [8.921, 9.973, 16.189], [5.338, 10.855, 22.586], [5.336, 7.353, 22.589], [6.626, 8.757, 16.882], [5.849, 7.009, 16.312], [1.526, 10.861, 21.064], [2.94, 2.175, 18.477], [8.189, 5.607, 20.584], [0.087, 7.358, 22.59], [4.539, 4.368, 15.725], [8.144, 7.362, 22.54], [9.581, 2.492, 16.542], [6.78, 3.855, 21.064], [8.347, 2.105, 18.338], [1.529, 3.862, 21.066], [3.86, 9.174, 17.168], [6.854, 5.346, 17.042], [8.191, 2.111, 20.583], [7.036, 10.881, 18.798], [8.148, 3.859, 22.541], [3.116, 5.632, 18.512], [4.189, 9.104, 22.162], [9.439, 9.108, 22.168], [8.356, 5.413, 18.415], [6.775, 7.355, 21.065], [9.442, 5.608, 22.168], [2.895, 7.36, 22.533], [4.194, 2.105, 22.165], [4.688, 6.61, 17.919], [0.518, 3.815, 17.228], [6.777, 10.856, 21.064], [0.41, 9.11, 20.778], [1.575, 2.06, 17.005], [7.145, 2.555, 16.647], [1.994, 10.936, 19.024], [8.49, 7.408, 18.479], [9.443, 2.11, 22.169], [2.39, 9.133, 18.4], [0.412, 2.114, 20.778], [2.94, 5.605, 20.58], [1.524, 7.359, 21.061], [2.855, 5.502, 12.826], [9.574, 3.77, 18.744], [0.41, 5.609, 20.776], [1.244, 9.171, 14.006], [4.105, 7.057, 15.25], [2.788, 9.925, 12.474], [3.883, 9.915, 14.307], [7.343, 9.715, 15.278], [9.416, 9.267, 11.993], [8.131, 4.173, 15.32], [5.353, 8.941, 12.952], [5.392, 10.446, 17.474], [7.245, 6.179, 14.716], [0.398, 6.678, 16.58], [6.565, 1.231, 10.518], [1.143, 5.132, 12.166], [4.57, 2.178, 11.803]]}, "notes_on_the_results": {"known_limit": "Where our DFT code holds a lanthanide's 4f shell in the core, it uses pslibrary's PAW files with an added f projector. That projector was set by agreement with VASP, so a repeat in VASP isn't wholly independent. "}, "run_times": ["melt and quench of 2 cells with the learned potential PET-MAD, 64 runs (158 atoms): 2,567 to 4,824 s each on 4 vCPUs (AMD EPYC, Intel Xeon).", "r²SCAN relaxation in our DFT code, 128 runs (158 atoms): 110 to 700 s each on 16 vCPUs (AMD EPYC, Intel Xeon).", "HSE06 single point in our DFT code, 4 runs (158 atoms): 462 to 659 s each on 16 vCPUs (AMD EPYC)."]}